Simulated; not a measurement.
{"formula": "MgCl2", "space_group": "P-3m1", "property": "band gap under pressure", "method": {"name": "r²SCAN+rVV10, from cells of slightly less and more volume with the shape and atoms relaxed, at 0 K", "program": "dft", "known_error": "In our tests of r²SCAN on nine mostly stiff crystals without moments, the gap's dE/d ln V was on average 1.0 eV from the measured one and its dE/dP 7 meV per GPa, though a soft crystal's error per GPa can be many times that."}, "notes": ["Its molecules, chains or layers are only weakly bound to one another, so the modulus, and any slope per GPa, is rough.", "The remaining notes are on the crystal's structure and ground state.", "The gap of a halide in r²SCAN+rVV10 is typically 25 to 35% too narrow, by our tests."], "caution": "Some of these results are doubtful; see the notes after them.", "structure": {"cell": {"a": 3.622, "c": 5.83}, "sites": [["Mg", "1a", 0, 0, 0], ["Cl", "2d", "1/3", "2/3", 0.2347]], "relaxed_in": "r²SCAN+rVV10", "starting_structure": "a measured one from the Crystallography Open Database"}, "values": {"gap_slope_with_pressure_meV_per_GPa": -2.9, "gap_slope_with_log_volume_eV": 0.06, "least_direct_gap_slope_with_log_volume_eV": 0.06, "hydrostatic_bulk_modulus_GPa": 19.4}, "ground_state": {"method": "r²SCAN+rVV10", "program": "dft", "energy_above_hull_meV_per_atom": 0, "band_gap_eV": 6.33, "magnetic_order": "none"}, "notes_on_the_results": {"notes": ["With 2% less and more volume (steps of 0.02 in ln V), and the shape and atoms relaxed, the pressure changes by +0.43 and −0.34 GPa, which is a bulk modulus of 19.4 GPa. Each 1% of volume changes a by 0.14% and c by 0.72%.", "The r²SCAN+rVV10 gap changes by −1 meV when squeezed and by +1 meV when stretched, so dE/d ln V is 0.06 eV and dE/dP is −2.9 meV per GPa.", "The gap stays direct, so the least direct gap has nearly the same slope.", "A slope of under 1 eV in the volume is within the method's error, so even its sign is unsure."]}, "run_times": {"this_property": ["r²SCAN+rVV10 relaxation in a fixed cell, 5 runs (3 atoms, 700 k-points): from 8 s (1 step) to 11 s (2 steps) on 4 vCPUs (AMD EPYC), summing to 51 s.", "r²SCAN+rVV10 single point with band energies, 3 runs (3 atoms, 196 k-points, bands at 63 k-points): 6 to 7 s each on 4 vCPUs (AMD EPYC), summing to 19 s.", "Together these used 4.7 vCPU-minutes."]}}